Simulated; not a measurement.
{"film": "amorphous InGaZnO₄ (cooled at 3 K/ps)", "defect": "one added H", "method": "Plane-wave PAW DFT in VASP 6.6.1, with the potentials In_d, Ga_d_GW, Zn, O and H, at 450 eV, in a periodic amorphous cell of about 72 metal atoms, made self-consistent at the one k-point (¼, ¼, ¼). Each run begins with a rough one in PBEsol, which in a charged cell gives a BRMIX warning, as it starts from neutral atoms. Every run is a single point at a structure that r²SCAN relaxed in our DFT code, in a cell that a learned potential had quenched. A defect's structure is a minimum from a search about one site. It needn't be the lowest there, nor its charge the stable one. The cell has one defect for about 100 O, and a uniform background cancels any charge. Its O are matched to the perfect film's by the least movement, which also names any vacant site, and a distance from the defect is from the nearest of that site and its H. r²SCAN and LAK are meta-GGAs, and HSE06 is a screened hybrid. A shift is a core electron's binding energy, as XPS sees it, less its element's mean in the perfect cell. An initial-state shift has no hole, and is that of the depth of r²SCAN's 1s level, for the metals too. A shift with the hole comes from the cost in total energy of taking an electron from one atom's O 1s, In 3d, Ga 2p or Zn 2p shell and out of the cell, while the valence electrons relax, without spin, and the atoms and the other core electrons are held. That cost less the 1s level's depth is set against its mean over eight O, or two atoms of that metal, drawn at random from the perfect cell, and the difference is added to the initial-state shift. A defect's cell is aligned with the perfect one on the levels of the half of the atoms that lie furthest from the defect. The atoms described are any hydroxyl's O, the nearest metal to any H on metal and, where electrons are trapped, the nearby metal or pair of metals whose spheres gain most s electrons in r²SCAN. Beside an H, those must also match the metals that hold the electrons in our DFT code. If that leaves no O or no metal, the most changed one is added, which is that within 4 Å whose 1s level the defect moves most, up or down. In, Ga and Zn count as bonded to O within 2.65, 2.35 and 2.5 Å, and to H within 2.45, 2.2 and 2.25, and H to O within 1.3.", "film's_making": "The film is modelled by 8 cubic, periodic and stoichiometric cells of 168 atoms, with no surface and no hydrogen of their own. A learned potential cooled each from a melt, at 3 K/ps from 1,900 to 700 K, at no pressure. r²SCAN relaxed the cells to zero pressure, though a cube keeps a shear stress of about 1 GPa, and aged them: it put a vacancy (neutral, and +2) or a proton at each O, or a hydride beside each metal atom, relaxed, undid that and relaxed again, and kept any form that was over 0.04 eV lower with no O–O or metal–metal bond. A wider search can still find lower ones. A sputtered or ALD film isn't made so, and its structure may differ.", "known_errors": "An initial-state shift can have the wrong sign beside a defect: in our first 450 or so defects, r²SCAN's hole added 0.4 to 1.0 eV at a hydroxyl, and took 0.3 to 1.0 eV from a metal with trapped electrons, 0.2 ± 0.1 from a hydride's metal and 0.1 ± 0.2 from an O beside a vacancy. Beside a charged defect that was alone, with no free carriers, the shifts would be roughly 0.2 eV higher for each positive charge and lower for each negative one, which can be 100% of them, and that isn't added. The few drawn atoms leave the zero of the shifts with a hole unsure by about 0.04 eV, or 8% of a shift of 0.5 eV. In five defects' cells, a cutoff of 600 eV or four k-points moved r²SCAN's shifts by at most 0.01 eV, or 2% of their mean size. Between gases, such shifts were within about 5% of those of PySCF with all electrons, though each metal had only two or three gases. No larger cell was tried, and no second code has repeated a film.", "lab_check": "Against hydroxyls' measured O 1s shifts in eight crystalline hydroxides and oxyhydroxides, r²SCAN's were 14% (0.16 eV) off on average, mostly too small, which passes our bar of 25%. LAK's and HSE06's were 12% off. In amorphous InGaZnO₄, ZnGa₂O₄ and ZnAl₂O₄, seven separations of O 1s from a metal's line, less the same in that metal's own oxide, were 92% (0.23 eV) off in r²SCAN, which misses that bar, though the sources themselves scatter by 0.1 to 0.3 eV. The shifts of metal–metal bonds in GaSe and InSe had the right sign and were 33% too small, but are too few for a test. No shift at a vacancy or a hydride was checked.", "series": "XPS shifts: added H atoms in amorphous InGaZnO₄ (cooled at 3 K/ps)", "cell": {"name": "cell 2, site 154", "atoms_with_no_defect": "In24 Ga24 Zn24 O96", "side_Å": 12.95, "film's_density_g/cm³": 5.88}, "charge": "+1", "hydrogen_is": "a hydroxyl", "atoms_within_4_Å_of_the_defect_or_described_below,_by_their_numbers_in_this_cell,_xyz_in_Å": "H 168: 0.00 0.00 0.00; O 150: 0.36 -0.64 0.67; O 94: -0.38 0.91 -1.44; O 131: -1.16 1.56 1.44; In 16: -1.26 -0.47 2.15; In 18: 2.56 -0.02 0.76; In 2: 0.65 -2.59 -0.32; Zn 60: 1.41 1.63 -1.66; Ga 30: -0.81 -0.52 -2.55; O 154: -2.64 -1.06 0.56; O 98: 0.10 -2.06 -2.21; O 114: 2.56 -1.60 -0.55; O 109: 2.11 1.84 1.57; Ga 31: -3.37 0.00 -0.76; Zn 50: -1.58 2.44 -1.90; O 155: 3.22 1.29 -0.87; In 15: 0.28 2.31 2.75; Ga 34: -2.27 2.80 0.70; O 99: -2.72 -0.60 -2.40; O 140: 0.40 0.37 3.64; O 91: -3.19 1.85 -0.66; O 85: -1.19 -2.51 2.65; O 146: -1.28 -3.67 -0.18", "about_this_form": ["A wider search in r²SCAN has since found a lower form at this site and charge."], "atoms": [{"line": "O 1s of atom 150", "is": "a hydroxyl's O", "neighbours_(and_how_many_O_each_metal_has)": "In at 2.19 Å (6 O), In at 2.20 Å (5 O), In at 2.29 Å (5 O); H at 0.997 Å", "from_the_defect_Å": 1.0, "in_the_perfect_film": "In at 2.06 Å (6 O), In at 2.07 Å (5 O), In at 2.09 Å (5 O)", "moved_from_there_Å": 0.46, "initial-state_shift_in_r²SCAN_eV": 1.03, "of_which_the_change_from_the_perfect_film_eV": 1.74, "shift_with_the_hole_eV": {"r²SCAN": 1.6, "LAK": 1.75, "HSE06": 1.64}}, {"line": "In 3d of atom 18", "is": "the most changed metal within 4 Å", "neighbours": "O at 2.05, 2.07, 2.08, 2.20 and 2.29 Å; nearest metal Zn at 3.15 Å", "from_the_defect_Å": 2.67, "in_the_perfect_film": "O at 2.07, 2.09, 2.10, 2.10 and 2.24 Å; nearest metal Zn at 3.10 Å", "moved_from_there_Å": 0.14, "initial-state_shift_in_r²SCAN_eV": 0.46, "of_which_the_change_from_the_perfect_film_eV": 0.52, "shift_with_the_hole_eV": {"r²SCAN": 0.43, "LAK": 0.46, "HSE06": 0.47}}], "other_atoms_within_4_Å": {"columns": "the atom (and its neighbours), its distance from the defect in Å, its initial-state shift in r²SCAN, and the change in that from the perfect film, in eV", "rows": ["O 94 (GaZn2) 1.74 0.53 0.45", "O 131 (In2Ga) 2.42 -0.03 0.15", "In 16 (6 O) 2.53 0.04 0.39", "In 2 (5 O) 2.69 0.43 0.51", "Zn 60 (4 O) 2.72 0.41 0.15", "Ga 30 (4 O) 2.73 0.17 0.18", "O 154 (InGa2) 2.90 0.57 0.11", "O 98 (In2Ga) 3.03 0.16 0.13", "O 114 (In2Ga) 3.07 -0.09 0.32", "O 109 (In3Zn) 3.21 0.25 0.12", "Ga 31 (4 O) 3.46 0.45 0.05", "Zn 50 (4 O) 3.47 0.52 0.17", "O 155 (In2Zn2) 3.58 0.48 0.14", "In 15 (6 O) 3.60 -0.01 0.10", "Ga 34 (4 O) 3.67 0.34 0.05", "O 99 (Ga3) 3.68 0.92 0.10", "O 140 (In3Zn) 3.68 -0.10 0.23", "O 91 (Ga2Zn2) 3.75 0.88 0.06", "O 85 (InGaZn) 3.84 -0.07 0.26", "O 146 (InGaZn2) 3.89 0.26 0.12"]}, "initial-state_shifts_in_r²SCAN_of_the_cell's_95_O_other_than_a_hydroxyl's": {"mean_change_from_the_perfect_film_of_the_12_within_4_Å_eV": 0.18, "greatest_eV": {"here": 1.05, "at_the_same_sites_in_the_perfect_film": 0.99}, "number_over_+0.8_eV": {"here": 4, "at_the_same_sites_in_the_perfect_film": 5}}, "rough_addition_to_the_shifts_beside_the_defect_if_it_were_alone,_with_no_background_or_free_carriers,_as_a_point_charge_in_the_film's_calculated_static_permittivity_eV": 0.2, "mean_seconds_for_one_hole_on_16_vCPUs,_with_the_last_two_starting_from_r²SCAN's_orbitals": {"the start in PBEsol": 284, "r²SCAN": 575, "LAK": 646, "HSE06": 3322}, "run_times": ["r²SCAN ground state, with core levels and field gradients, in VASP, 2 runs (168 to 169 atoms): 448 to 777 s each on 16 vCPUs (AMD EPYC, Intel Xeon).", "single points with a core hole in r²SCAN, then LAK, then HSE06, in VASP, 2 runs (169 atoms): 4,637 to 5,019 s each on 16 vCPUs (AMD EPYC, Intel Xeon).", "LAK ground state, with core levels and field gradients, in VASP (169 atoms): 923 s on 16 vCPUs (AMD EPYC).", "HSE06 ground state, with core levels and field gradients, in VASP (169 atoms): 2,157 s on 16 vCPUs (Intel Xeon)."]}